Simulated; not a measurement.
{"formula": "Zr2Pt2SnGe", "space_group": "Pm", "property": "Mössbauer parameters", "of": {"nucleus": "119Sn"}, "method": {"name": "r²SCAN", "program": "dft", "known_error": "In our tests its isomer shifts missed 27 measured ones by 0.12 mm/s on average, and its splittings were typically a quarter off, and too large for tin(II)."}, "notes": ["The parameters are for atoms at rest. Velocities are for the γ ray of 23.87 keV. The splitting has the sign of eQVzz, for the excited level's tabulated quadrupole moment Q of −132 mb (Stone, IAEA, INDC(NDS)-0833, 2021). A site's number counts its element's sites in the structure's order.", "The isomer shift is against CaSnO₃ or SnO₂, from the density at the nucleus by a straight line that is fitted to the measured shifts of 27 sites. How well it ranks similar crystals hasn't been tested.", "Spin–orbit coupling is left out, which can move the gradients at and beside Pt and Sn. In our tests it moved some heavy elements' by next to nothing, and Bi's in Bi₂Se₃ by over half.", "Where the asymmetry is near 1, the signs and Vzz's axis say little.", "The remaining notes are on the crystal's structure and ground state.", "In an intermetallic compound, boride, carbide or silicide of a transition metal, the gap in r²SCAN can be too wide as well as too narrow.", "With spin–orbit coupling a gap in r²SCAN is usually too narrow, so it needn't be nearer the real one than the gap without."], "caution": "The crystal's structure or ground state is in some doubt; see the notes after the results.", "values": {"sites": {"Sn1": {"isomer_shift_mm_per_s": 1.5, "quadrupole_splitting_mm_per_s": 0.03, "Vzz_1e21_V_per_m2": -0.37, "asymmetry": 0.15, "Vzz_axis": "at 27° to its shortest bond (to Pt)"}, "Sn2": {"isomer_shift_mm_per_s": 1.49, "quadrupole_splitting_mm_per_s": 0.18, "Vzz_1e21_V_per_m2": -1.88, "asymmetry": 0.91, "Vzz_axis": "at 22° to its shortest bond (to Pt)"}, "Sn3": {"isomer_shift_mm_per_s": 1.49, "quadrupole_splitting_mm_per_s": -0.14, "Vzz_1e21_V_per_m2": 1.63, "asymmetry": 0.05, "Vzz_axis": "at 86° to its shortest bond (to Pt)"}, "Sn4": {"isomer_shift_mm_per_s": 1.48, "quadrupole_splitting_mm_per_s": -0.16, "Vzz_1e21_V_per_m2": 1.71, "asymmetry": 0.81, "Vzz_axis": "towards a neighbouring Pt"}}, "mean_isomer_shift_mm_per_s": 1.49}, "structure": {"cell": {"a": 10.871, "b": 4.439, "c": 10.874, "beta": 109.5}, "sites": [["Zr", "1a", 0, 0, 0], ["Zr", "1a", 0.2441, 0, 0.7518], ["Zr", "1a", 0.4936, 0, 0.4896], ["Zr", "1a", 0.7492, 0, 0.2475], ["Zr", "1b", 0.1213, 0.5, 0.3671], ["Zr", "1b", 0.3699, 0.5, 0.1227], ["Zr", "1b", 0.6267, 0.5, 0.8768], ["Zr", "1b", 0.8688, 0.5, 0.6216], ["Pt", "1a", 0.244, 0, 0.9993], ["Pt", "1a", 0.497, 0, 0.7473], ["Pt", "1a", 0.741, 0, 0.4919], ["Pt", "1a", 0.9981, 0, 0.2439], ["Pt", "1b", 0.1202, 0.5, 0.627], ["Pt", "1b", 0.3697, 0.5, 0.3662], ["Pt", "1b", 0.627, 0.5, 0.1278], ["Pt", "1b", 0.8777, 0.5, 0.8773], ["Sn", "1a", 0.4976, 0, 0.9989], ["Sn", "1a", 0.747, 0, 0.7472], ["Sn", "1a", 0.9967, 0, 0.4972], ["Sn", "1b", 0.371, 0.5, 0.6219], ["Ge", "1a", 0.246, 0, 0.2456], ["Ge", "1b", 0.121, 0.5, 0.8736], ["Ge", "1b", 0.6211, 0.5, 0.3703], ["Ge", "1b", 0.8735, 0.5, 0.1226]], "relaxed_in": "r²SCAN", "starting_structure": "a calculated one from the Open Quantum Materials Database"}, "ground_state": {"method": "r²SCAN", "program": "dft", "energy_above_hull_meV_per_atom": 14, "magnetic_order": "none"}, "notes_on_the_results": {"notes": ["By Löwdin's projections, Sn2's valence shell holds 1.39 s and 3.17 p electrons, of which the p orbital along the axis of Vzz holds 1.06 electrons, and the two across it 1.05 each on average; Sn3's valence shell holds 1.39 s and 3.17 p electrons, of which the p orbital along the axis of Vzz holds 1.05 electrons, and the two across it 1.06 each on average; Sn4's valence shell holds 1.39 s and 3.17 p electrons, of which the p orbital along the axis of Vzz holds 1.05 electrons, and the two across it 1.06 each on average. These counts move charge from anions to cations, so they compare only between sites with like neighbours, and to about 0.03 electron. In our tests an imbalance of under 0.2 electron followed the gradient poorly. In a few test crystals an s electron was worth about +3.6 mm/s of shift, and a p electron −0.4.", "The remaining notes are on the crystal's structure and ground state.", "The ground state's band edges weren't searched for again with spin–orbit coupling, so its gap with that may be too wide."]}, "run_times": {"this_property": ["r²SCAN single point with electric field gradients (24 atoms, 84 k-points): 35 s on 16 vCPUs (AMD EPYC).", "r²SCAN single point (24 atoms, 84 k-points): 45 s on 16 vCPUs (AMD EPYC).", "Together these used 21 vCPU-minutes."]}}